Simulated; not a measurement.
{"formula": "InCl2", "space_group": "Pnna", "property": "effective masses", "method": {"name": "r²SCAN+rVV10 without spin–orbit coupling or phonons, as the bare bands' conductivity masses, averaged over each edge's carriers at 300 K", "program": "The DFT code and BoltzTraP2 26.3.1", "known_error": "In our tests against HSE06 with spin–orbit coupling, r²SCAN's mean masses were 8% off for the electrons of 12 semiconductors and 13% off for the holes of nine, which were mostly too light."}, "notes": ["A carrier's mass is the harmonic mean over directions.", "The distance to the next band is the least at one k-point, among the states within 0.1 eV of the edge.", "The remaining notes are on the crystal's structure and ground state.", "The gap of a halide in r²SCAN+rVV10 is typically 25 to 35% too narrow, by our tests."], "structure": {"cell": {"a": 7.658, "b": 9.663, "c": 9.77}, "sites": [["In", "4c", 0.25, 0, 0.1863], ["In", "4d", 0.6879, 0.25, 0.25], ["Cl", "8e", 0.002, 0.0525, 0.323], ["Cl", "8e", 0.1525, 0.688, 0.4517]], "relaxed_in": "r²SCAN+rVV10", "starting_structure": "a calculated one from the Materials Project"}, "values": {"electron_mass_mₑ": 1.1, "electron_masses_by_direction_mₑ": {"along b": 0.92, "along a": 0.92, "along c": 1.6}, "electron_density_of_states_mass_mₑ": 1.1, "effective_density_of_conduction_states_at_300_K_per_cm3": 2.9e+19, "conduction_bottom_at": "Γ", "distance_to_the_next_conduction_band_eV": 0.11, "hole_mass_mₑ": 1.7, "hole_masses_by_direction_mₑ": {"along c": 0.82, "along a": 2.2, "along b": 16}, "hole_density_of_states_mass_mₑ": 3.3, "effective_density_of_valence_states_at_300_K_per_cm3": 1.5e+20, "valence_top_at": "Γ", "distance_to_the_next_valence_band_eV": 0.0}, "ground_state": {"method": "r²SCAN+rVV10", "program": "dft", "energy_above_hull_meV_per_atom": 54, "magnetic_order": "none"}, "notes_on_the_results": {"notes": ["The remaining notes are on the crystal's structure and ground state.", "Another structure of this formula, one built by analogy with a form of TlCl₂, in space group I4_1/a, lies 9 meV per atom below the crystal."]}, "run_times": {"this_property": ["r²SCAN+rVV10 single point with band energies, 6 runs (24 atoms, 3×3×3 k-mesh): from 8 s (bands at 28 k-points) to 81 s (bands at 320 k-points) on 16 vCPUs, summing to 4.8 min.", "r²SCAN+rVV10 single point with band energies (24 atoms, 3×3×3 k-mesh, bands at 1 k-point): 37 s on 4 vCPUs (Intel Xeon).", "BoltzTraP2, band interpolation and Boltzmann transport (24 atoms, 8 bands, 387 irreducible k-points): 5 s on 4 vCPUs (AMD EPYC).", "Together these used 80 vCPU-minutes."]}}